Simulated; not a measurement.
{"formula": "KCd2GaO4", "space_group": "I-42m", "property": "orbital make-up of the electronic states", "method": {"name": "r²SCAN, with Löwdin's projections of the states", "program": "our DFT code", "known_error": "In our tests on 61 crystals, our DFT code and VASP agreed within 0.05 eV on a centre and 1 point on a share nine times in ten, but another choice of orbitals often changes a share by 10 to 60% of itself, and typically moves a centre by 0.1 eV, or by 0.3 for an early metal's d and 0.7 for a metal's p."}, "notes": ["Our DFT code projects the states on free atoms' orbitals, made orthogonal by Löwdin's method, and our own script averages over energy, so counts and shares are approximate.", "A shell's centre is the mean energy of the middle 80% of its filled states, over all its element's atoms, and its marks are the means around their 10% and 90% points. Its count includes its share of the bonds, so a formally empty shell has one too.", "What a shell has below the lowest energy that is counted, as in the 2s bands of N, O and F, is left out, so its count can be short.", "In our tests against measurement (in arXiv:1505.05245 and arXiv:2007.11150), r²SCAN put the d states of Zn and Cd 1.6 to 3.2 eV too high.", "Energies are from the valence-band top, and states are counted down to −12 eV, or −17 for K 3p, Cd 4d and Ga 4s. A shell may have gaps between its marks, so its centre is a mean and needn't be a level. Weight in a distant band can pull a mark far out, and the centre too.", "The shares of the highest filled and the lowest empty state are means over any states that are degenerate with them. Those within 0.3 eV can differ, since a flatter band nearby can outweigh that state.", "The remaining notes are on the crystal's structure and ground state.", "The gap of an oxide of Zn, Cd, In or tetravalent Sn in r²SCAN is often half the real one."], "caution": "Some of these results are doubtful; see the notes after them.", "values": {"filled_shells": {"K 3p": {"electrons_per_atom": 6.0, "centre_eV": -11.57, "lower_mark_eV": -11.7, "upper_mark_eV": -11.5}, "Cd 4d": {"electrons_per_atom": 9.9, "centre_eV": -6.58, "lower_mark_eV": -6.9, "upper_mark_eV": -5.3}, "Ga 4s": {"electrons_per_atom": 0.5, "centre_eV": -4.73, "lower_mark_eV": -6.9, "upper_mark_eV": -3.6}, "Ga 4p": {"electrons_per_atom": 0.8, "centre_eV": -2.83, "lower_mark_eV": -5.6, "upper_mark_eV": -1.6}, "O 2p": {"electrons_per_atom": 5.2, "centre_eV": -1.7, "lower_mark_eV": -4.7, "upper_mark_eV": -0.4}}, "shares_within_0.3_eV_of_the_valence_band_top_percent": {"O 2p": 88, "Cd 4d": 8, "the rest": 3}, "shares_within_0.3_eV_of_the_conduction_band_bottom_percent": {"O 2p": 8, "Ga 4s": 4, "Cd 4d": 1, "the rest": 86}, "shares_of_the_highest_filled_state_percent": {"O 2p": 91, "Cd 4d": 6, "the rest": 3}, "shares_of_the_lowest_empty_state_percent": {"Ga 4s": 4, "O 2p": 1, "Cd 4d": 1, "the rest": 93}}, "structure": {"cell": {"a": 5.634, "c": 7.488}, "sites": [["K", "2a", 0, 0, 0], ["Cd", "4d", 0, 0.5, 0.25], ["Ga", "2b", 0, 0, 0.5], ["O", "8i", 0.1937, 0.1937, 0.3634]], "relaxed_in": "r²SCAN", "starting_structure": "a calculated one from the Alexandria database"}, "ground_state": {"method": "r²SCAN", "program": "our DFT code", "energy_above_hull_meV_per_atom": 56, "magnetic_order": "none"}, "notes_on_the_results": {"notes": ["The highest energy at which K 3p holds most of the states is −11.47 eV, and the next band begins 4.15 eV above that.", "The rest of the states lies in shells that aren't named, such as most elements' outer s, or in no orbital, as between the atoms. At the conduction-band bottom it is so large that the named shells are a poor description. Most metals' empty p shells aren't projected on, so their neighbours' counts and shares take in part of that weight."]}, "run_times": {"this_property": ["Our DFT code, r²SCAN single point with density of states (8 atoms, 7×7×7 k-mesh, 14×14×14 k-mesh for the density of states): 16 s on 16 vCPUs (Intel Xeon)."]}}